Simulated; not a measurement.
{"formula": "V(SO4)2", "space_group": "P1", "property": "surface energy and band edges", "of": {"face": "(0 0 1)", "terminations": ["V, with 2 O at 1.04 Å beneath it as cut", "O, with 2 O at 0.23 Å and O at 0.78 Å beneath it as cut"]}, "method": {"name": "r²SCAN+U (U = 1 eV on V) on a slab", "program": "dft"}, "notes": ["The cut breaks 5.1 V–O (1.87 to 2.01 Å) bonds per nm², for the two new faces together.", "The slab's two sides differ, so its energy and stress are their means, and any pair of numbers is in the order of the terminations.", "With a U, the d or f electrons at a face may have several states, and no other was sought.", "The slab is bare and stoichiometric. A learned potential (PET-OMat) chose its cut.", "The remaining notes are on the crystal's structure and ground state.", "r²SCAN+U can choose the wrong magnetic order, or give one to a crystal that really has none.", "A U can give moments to a compound with one d electron that really has none, as it does the metal SrVO₃, and VO₂, whose ions really pair.", "With a U, an order of the d orbitals can distort a crystal far more than it really does."], "caution": "Some of these results are doubtful; see the notes after them.", "structure": {"cell": {"a": 8.161, "b": 8.216, "c": 8.699, "alpha": 117.21, "beta": 90.6, "gamma": 119.67}, "sites": [["V", "1a", 0, 0, 0], ["V", "1a", 0.1926, 0.4248, 0.6232], ["V", "1a", 0.4939, 0.9918, 0.4883], ["S", "1a", 0.1074, 0.4914, 0.3037], ["S", "1a", 0.3066, 0.2103, 0.8011], ["S", "1a", 0.3687, 0.1959, 0.3062], ["S", "1a", 0.5879, 0.9146, 0.8116], ["S", "1a", 0.8207, 0.9457, 0.3181], ["S", "1a", 0.8854, 0.5031, 0.818], ["O", "1a", 0.0828, 0.5624, 0.7806], ["O", "1a", 0.1383, 0.3233, 0.1671], ["O", "1a", 0.1564, 0.055, 0.8521], ["O", "1a", 0.1916, 0.0081, 0.1381], ["O", "1a", 0.1973, 0.2925, 0.7522], ["O", "1a", 0.2001, 0.5433, 0.4879], ["O", "1a", 0.2446, 0.7014, 0.3137], ["O", "1a", 0.2897, 0.2608, 0.4588], ["O", "1a", 0.322, 0.0609, 0.6314], ["O", "1a", 0.4491, 0.0789, 0.3386], ["O", "1a", 0.474, 0.6772, 0.7536], ["O", "1a", 0.4859, 0.3873, 0.9435], ["O", "1a", 0.5126, 0.37, 0.2885], ["O", "1a", 0.5255, 0.0385, 0.9382], ["O", "1a", 0.5589, 0.9151, 0.6351], ["O", "1a", 0.6109, 0.8628, 0.3151], ["O", "1a", 0.722, 0.3041, 0.6504], ["O", "1a", 0.8004, 0.0025, 0.8658], ["O", "1a", 0.8334, 0.9501, 0.1457], ["O", "1a", 0.8674, 0.6859, 0.8388], ["O", "1a", 0.8847, 0.484, 0.9718], ["O", "1a", 0.8868, 0.8229, 0.3344], ["O", "1a", 0.9074, 0.4221, 0.2791], ["O", "1a", 0.9323, 0.184, 0.469]], "relaxed_in": "r²SCAN+U (U = 1 eV on V)", "starting_structure": "a calculated one from the Materials Project", "slab": {"atoms": 99, "thickness_A": 22.1, "surface_cell": {"a": 8.16, "b": 8.22, "gamma": 119.7}}}, "values": {"mean_surface_energy_J_per_m2": null, "ionisation_energy_eV": null, "electron_affinity_eV": null}, "ground_state": {"method": "r²SCAN+U", "program": "dft", "energy_above_hull_meV_per_atom": 18, "magnetic_order": "ferromagnetic", "kind_of_order_is_decided_in_this_method": false}, "notes_on_the_results": {"notes": ["As cut, the slab has an electric field inside, from a polar cut or from charge that passes between its sides, and it wasn't relaxed. Another termination of this face needn't have one. Such a field tilts a slab's levels, and makes its energy depend on its thickness. So its figures are unreliable, and none is given as a value.", "The remaining notes are on the crystal's structure and ground state.", "The crystal's relaxation began in space group R3 with 33 atoms in the primitive cell, and didn't keep that symmetry.", "The crystal lies 18 meV per atom above another structure of this formula, one from the Materials Project in space group Pbca.", "The magnetic order is undecided, since the lowest states are too close to rank with confidence.", "The gap depends on the order: in r²SCAN+U and on the same k-points, another state, with opposed spins and no net moment, has a gap that is 0.11 eV wider."], "on_the_method": {"known_error": "None applies, since it gives no value."}}, "run_times": {"this_property": ["The learned potential PET-OMat, first guess at the structure, which DFT may not use (33 atoms): 24 s on 4 vCPUs (AMD EPYC).", "The learned potential PET-OMat, screening and relaxations of candidate slabs, 6 runs: from 2.9 min (at most 96 atoms, 1 face) to 22 min (at most 200 atoms, 6 faces) on 16 vCPUs, summing to 42 min.", "r²SCAN+U single point, 28 runs (spin-polarised): from 48 s (33 atoms, 80 k-points) to 24 min (99 atoms, 49 k-points, cell with vacuum) on 16 vCPUs (AMD EPYC), summing to 3.6 h.", "r²SCAN+U relaxation in a fixed cell, 10 runs (spin-polarised): from 1.7 min (33 atoms, 80 k-points, 7 steps) to 16 min (66 atoms, 25 k-points, cell with vacuum, 5 steps) on 16 vCPUs (AMD EPYC), summing to 51 min.", "r²SCAN+U single point with band energies, 2 runs (33 atoms, bands at 1 k-point, spin-polarised): 22 s (3×3×3 k-mesh) and 31 s (48 k-points) on 16 vCPUs (AMD EPYC).", "HSE06 single point with band energies (33 atoms, 3×3×3 k-mesh, bands at 5 k-points, spin-polarised): 73 s on 32 vCPUs (AMD EPYC).", "Together these used 83 vCPU-hours.", "These runs were for 8 cuts of its faces together."]}}